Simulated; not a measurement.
{"formula": "LaCuAg2", "space_group": "C2/c", "property": "plasma frequency and Fermi velocity", "method": {"name": "r²SCAN", "program": "The DFT code and BoltzTraP2 26.3.1", "known_error": "In our tests on 28 metals, its plasma frequencies missed the measured ones by 13% in the median and were mostly too high, most of all in the magnets Fe and FeSn, at 1.7 and 2.6 times the measured."}, "notes": ["BoltzTraP2 interpolated the bands from 7882 irreducible k-points. The sums over the Fermi surface are at 300 K, without spin–orbit coupling. The plasma frequency is Drude's, unscreened. All electrons are taken to have one mean free path λ, which isn't calculated. Correlations that make electrons heavier are left out."], "values": {"plasma_frequency_eV": 3.22, "rms_fermi_velocity_1e5_m_per_s": 3.65, "resistivity_times_mean_free_path_1e-16_ohm_m2": 18.9, "lowest_plasma_frequency_eV": 2.79, "highest_plasma_frequency_eV": 3.75, "resistivity_times_mean_free_path_along_best_axis_1e-16_ohm_m2": 15.1, "resistivity_times_mean_free_path_along_worst_axis_1e-16_ohm_m2": 23.1}, "structure": {"cell": {"a": 5.447, "b": 13.267, "c": 5.349, "beta": 120.11}, "sites": [["La", "4e", 0, 0.114, 0.25], ["Cu", "4e", 0, 0.4977, 0.25], ["Ag", "8f", 0.1696, 0.3356, 0.086]], "relaxed_in": "r²SCAN", "starting_structure": "a calculated one from the Alexandria database"}, "ground_state": {"method": "r²SCAN", "program": "dft", "energy_above_hull_meV_per_atom": 38, "magnetic_order": "none"}, "notes_on_the_results": {"notes": ["The plasma frequency is 3.75 eV at 4° from c, 3.06 along b and 2.79 at 4° from the normal to the bc plane, with a root mean square of 3.22. On their own k-mesh, these sums have 0.62 states per eV and atom at the Fermi level.", "The resistivity times λ is 15.1 × 10⁻¹⁶ Ω m² at 9° from c, 20.2 along b and 23.1 at 9° from the normal to the bc plane, with a harmonic mean of 18.9."]}, "run_times": {"this_property": ["r²SCAN single point with band energies, 17 runs (8 atoms, 240 k-points): from 12 s (bands at 144 k-points) to 37 s (bands at 1,126 k-points) on 16 vCPUs, summing to 7.3 min.", "BoltzTraP2, band interpolation and Boltzmann transport, 4 runs (8 atoms, 4 bands): from 3 s (144 irreducible k-points) to 40 s (2,866 irreducible k-points) on 4 vCPUs (Intel Xeon), summing to 53 s.", "BoltzTraP2, band interpolation and Boltzmann transport (8 atoms, 4 bands, 7,882 irreducible k-points): 2.5 min on 32 vCPUs (Intel Xeon).", "Together these used 3.3 vCPU-hours."]}}